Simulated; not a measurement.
{"formula": "Hf3Ag2", "space_group": "I4/mmm", "property": "optical response and colour of a metal", "method": {"name": "r²SCAN", "program": "dft", "known_error": "In our tests on 21 metals, its reflectance near 633 nm missed the measured one by 4 percentage points in the median, but by 19 to 28 in copper, TiN and AuAl₂, and in an earlier test by 38 in VN."}, "notes": ["The spectrum is that of independent particles, without local fields or spin–orbit coupling. The free electrons' damping isn't calculated, but taken as 0.1 eV. The transitions between bands are smeared by 0.1 eV, and their lifetimes, which would smooth peaks and dips, are left out.", "A reflectance is a flat surface's at normal incidence, and the colour is that of its mirror reflection in daylight. They and ε are means over polarisations. The film is free-standing and has that mean ε, and the sunlight is AM1.5G. The sphere is far smaller than the wavelength, and a value for a range is a mean over photon energy.", "r²SCAN puts the filled d bands of Ag too high, so any transitions from them begin too low, in a true metal by some tenths of an eV.", "The lowest plasmon is taken as the first energy at which ε₁ rises through zero with an ε₂ under 2, or under 5 if that zero is sharp. The strongest peak of energy loss can lie far higher. Over 8 eV ε₁ often grazes zero, so the plasmon can be many eV wide, and another zero could have counted. Its energy hasn't been tested against measurement."], "values": {"unscreened_plasma_energy_of_free_electrons_eV": 3.95, "least_unscreened_plasma_energy_over_polarisations_eV": 3.01, "polarisation_of_plasmon_and_onset": "across c", "lowest_plasmon_eV": 12.61, "interband_onset_eV": null, "reflectance_percent": {"450 nm": 51, "550 nm": 54, "633 nm": 57, "650 nm": 56}, "permittivity_at_633_nm": {"ε1": 3.4, "ε2": 24}, "interband_ε2": {"0.5 eV": 71, "0.75 eV": 38, "1 eV": 22, "1.25 eV": 16, "1.5 eV": 18, "2 eV": 24, "3 eV": 14, "5 eV": 7.0}, "colour_CIELAB": {"L*": 79, "a*": 2, "b*": 3, "C*": 4}, "sunlight_absorbed_by_an_opaque_piece_percent": 44, "daylight_through_a_10_nm_film_percent": 21, "width_of_hyperbolic_range_eV": 0.0, "absorption_of_a_small_sphere_in_water_um2_per_um3": {"400 to 700 nm": 15, "700 to 1350 nm": 6.0}, "mean_interband_ε2_from_800_to_2500_nm": 29}, "structure": {"cell": {"a": 3.378, "c": 17.45}, "sites": [["Hf", "2a", 0, 0, 0], ["Hf", "4e", 0, 0, 0.3884], ["Ag", "4e", 0, 0, 0.2059]], "relaxed_in": "r²SCAN", "starting_structure": "a guess, made by putting other elements into a known structure and scaling its cell"}, "ground_state": {"method": "r²SCAN", "program": "dft", "energy_above_hull_meV_per_atom": 74, "magnetic_order": "none"}, "notes_on_the_results": {"notes": ["The free electrons' plasma energy is 3.95 eV (4.3 across c and 3.0 along c). The plasmon is given for light polarised across c, where the crystal conducts best. That polarisation's ε₁ first rises through zero at 1.44 eV, but with an ε₂ of 18 that is too damped to count as a plasmon. The lowest zero that is sharp, or has little loss, is the plasmon at 12.61 eV. By axis, the lowest plasmons are: none under 8 eV (a zero at 1.44 eV is too damped) across c and 7.83 eV (a zero at 1.04 eV is too damped) along c.", "Up to 8 eV, the mean ε₂ of the transitions between bands has a local peak of 24 at 1.9 eV. For light polarised across c, the ε₂ of the transitions between bands is already over 1 at 0.3 eV, the lowest energy that is looked at, so no onset is given. A clear window, in which it stays under 1 just above the plasmon, is looked for only where the plasmon lies under 5 eV.", "At 633 nm, by axis, ε is −3.5 + 23i across c and 17 + 26i along c. Depending on the polarisation, it reflects 59% across c and 53% along c, a contrast of 5 points by the unrounded values.", "The absorption of a small sphere of it in water has no strong, clear peak between 0.5 and 5 eV, but rises to 62 μm² per μm³ by 5 eV. The sphere's plasmon needs ε₁ near −3.5 and a small ε₂.", "From 1.86 eV to 2.29 eV, ε₁ is negative for one polarisation and positive for another, and that is the widest of several such stretches. But to count as hyperbolic it has to be larger in size than ε₂ in both, and no such range is 0.05 eV wide. Within that stretch it comes nearest at 2.12 eV, where ε is −4.4 + 18i across c and 8.7 + 32i along c."]}, "run_times": {"this_property": ["r²SCAN single point with independent-particle optics (5 atoms, 675 k-points, 105 bands, k·p interpolation between the k-points): 56 s on 4 vCPUs (AMD EPYC)."]}}